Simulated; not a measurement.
{"formula": "HgCr2Se4", "space_group": "Fd-3m", "property": "relaxed structure and ground state", "method": {"name": "PBE", "program": "dft", "in_general": "The crystal is relaxed with density functional theory in a plane-wave PAW code, using PBE, a GGA functional, with spin. DFT starts from a learned potential's guess (PET-MAD or PET-OMat) where that lies near the starting structure, and from the starting structure too where the guess goes far. A few collinear magnetic orders are tried wherever a moment survives, and the relaxation keeps the starting symmetry unless such an order lowers it. All this is at 0 K, for perfectly ordered crystals, without zero-point energy, spin–orbit coupling, a Hubbard U or long-range dispersion forces.", "caveats": ["The ground state's runs didn't search the filling of the open d or f shell, so a state of lower energy, perhaps with a gap, may have been missed."]}, "structure": {"origin_choice": 2, "cell": {"a": 10.886}, "sites": [["Hg", "8a", 0.125, 0.125, 0.125], ["Cr", "16d", 0.5, 0.5, 0.5], ["Se", "32e", 0.2665, 0.2665, 0.2665]], "relaxed_in": "PBE", "starting_structure": "a calculated one from the Materials Project", "before_relaxation": {"space_group": "Fd-3m", "origin_choice": 2, "cell": {"a": 10.838}, "sites": [["Hg", "8a", 0.125, 0.125, 0.125], ["Cr", "16d", 0.5, 0.5, 0.5], ["Se", "32e", 0.2655, 0.2655, 0.2655]]}}, "values": {"volume_Å3_per_atom": 23.03, "density_g_per_cm3": 6.39, "formation_energy_eV_per_atom": -0.452, "band_gap_eV": 0.0, "magnetic_order": "ferromagnetic", "net_spin_moment_μB_per_formula_unit": 6.0, "largest_atomic_spin_moment_μB": 2.85}, "notes_on_the_results": {"notes": ["Relaxed HgCr₂Se₄: space group Fd-3m, 14 atoms in the primitive cell, 23.03 Å³ per atom, 6.39 g/cm³", "Neighbours: Hg has 4 Se at 2.67 Å [HgSe₄ tetrahedron]. Cr has 6 Se at 2.55 Å [CrSe₆ octahedron, angles 82 to 98°]. Se has 3 Cr at 2.55 Å and 1 Hg at 2.67 Å. The shortest Cr–Cr distance is 3.85 Å.", "Formation energy: −0.452 eV per atom, from bcc Hg (space group Im-3m; PBE puts this form 12 meV per atom lower than α-Hg), antiferromagnetic bcc Cr (space group Im-3m) and trigonal Se (space group P3_121).", "Magnetism: ferromagnetic, with a net moment of 6.00 μB per formula unit (μ₀M = 0.434 T). The moments within atomic spheres, whose radii are about 0.4 of each atom's shortest bond and so grow with it, are Cr 2.85, Se −0.08 μB.", "This is the lowest state found from six collinear starts. On the structure relaxed from parallel spins, rougher runs with fewer k-points give the states these energies in meV per Cr, by the share of Cr–Cr pairs that are opposed: parallel, 0; 1/4 at 3.85 Å and half at 6.67 Å, +15.4; 1/3 at 3.85 Å and 2/3 at 6.67 Å, +18.8; 2/3 at 3.85 Å and 1/3 at 6.67 Å, +51. With each relaxed and with the full k-points, the best other state lies 15.0 meV per Cr higher. The gap depends on that small lead: on the k-points of the final runs in PBE, the opposed order at +15.0 meV per Cr has a gap of about 0.4 eV, where this one has none. The list leaves out further states, from +61 up.", "Band gap (PBE): none, as the valence and conduction bands overlap, by at least 0.06 eV. The density of states at the Fermi level, averaged over about 0.1 eV, is 0.02 per eV per atom. Its spin polarisation is 58%, in favour of the majority spin. It only just counts as a half-metal: the majority spin has a gap of 0.38 eV, with the Fermi level 0.13 eV above the gap's lower edge. But the average reaches an edge of that gap, so the polarisation isn't a half-metal's 100% in the other spin, and the crystal may only be near one."]}, "run_times": {"this_calculation": ["PBE single point, 7 runs (14 atoms): from 5 s (5×5×5 k-mesh, light settings) to 4.0 min (8×8×8 k-mesh, spin-polarised) on 4 vCPUs, summing to 5.4 min.", "PBE single point, 4 runs (28 atoms, spin-polarised): from 18 s (64 k-points, light settings) to 43 s (256 k-points) on 16 vCPUs, summing to 1.8 min.", "PBE relaxation, 2 runs (spin-polarised): 18 s (14 atoms, 5×5×5 k-mesh, 5 steps) and 2.5 min (28 atoms, 256 k-points, 4 steps) on 16 vCPUs (Intel Xeon).", "PBE single point with band energies, 4 runs (14 atoms, 8×8×8 k-mesh, spin-polarised): from 8 s (bands at 12 k-points) to 22 s (bands at 9 k-points) on 16 vCPUs, summing to 57 s.", "Together these used 1.8 vCPU-hours."]}}